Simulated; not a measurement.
{"film": "amorphous Al₂O₃", "guest": "Mn", "method": "Plane-wave PAW DFT in our DFT code, at Γ, in fixed periodic cells with one added atom of the guest. Many starts were proposed by a learned potential, and r²SCAN found every structure here, with a cutoff of 330 eV, coarse grids and a held total spin. Energies are single points at those structures, with a free spin and the program's search for lower electronic states, in r²SCAN, r²SCAN+rVV10 and PBEsol at 570 eV, and in HSE06 and DD-PBE0 at 510 eV. (The cutoffs are smooth, and the program's warnings quote their upper ends, 10% higher.) Another method may prefer another site, spin or path than r²SCAN's. DD-PBE0 is PBE0 with 1/ε∞ of exact exchange, here 0.36. A full shell with a wide gap was tested for a magnetic state only in r²SCAN. There is no spin–orbit coupling, and no thermal or zero-point term. A cell's highest filled and lowest empty Kohn–Sham levels are given where they lie at the guest, shifted for its images, which can put them outside the gap.", "cells": "The film is modelled by 6 periodic cells, with no surface, which were chosen from 8 for a low energy and a wide gap. First the learned potential PET-MAD-S 1.6 quenched them from the melt at a median rate of about 60 K/ps, with springs to keep hot anions from pairing. r²SCAN, in an earlier build of our DFT code, then aged each by keeping whichever of over 100 local disturbances lowered it, and r²SCAN+rVV10 relaxed it to zero stress. This record uses 4 of them.", "check_against_measurements": "We found no measured energy of solution or charge level to check these against. Ten ions' bonds in silica, two silicate glasses and As₂Se₃ were a mean of 3.7% from those in X-ray absorption, and mostly too long, which missed our mark of 3%. The measured ions have compensating charges nearby, which these lack, and six are in a glass of another composition.", "known_errors": "Cells scatter by a median 0.14 eV, and in 10 trials another seed's first search moved the stablest energy by a mean of 0.15 eV (each about 6% of a typical one), and at worst by 0.65 eV. In cells four times as large, 9 energies at charge +1 moved by a mean of 0.02 eV (about 1%), 16 at +2 by 0.10 eV (2%), and 10 at higher charges by 0.25 eV (5%), and at worst by 0.53 eV. About a tenth of charged sites have a potential that is centred away from the guest, and can be further off. VASP's r²SCAN, at the same structures, differed from 21 energies of solution by a mean of 0.04 eV (1.5%). A search twice as hard found a site over 0.1 eV lower for 16 of 81 charges, and ended that much higher for 3. Real films have rarer and deeper sites, and other defects, than a few small cells do, and their density may differ.", "film_alone": {"atoms_in_a_cell": {"Al": 44, "O": 66}, "density_g_per_cm3": 3.18, "r²SCAN_permittivity_at_Γ_as_a_median_of_three_cells": {"static": 7.99, "optical": 2.79}, "gap_at_Γ_eV": {"r²SCAN": 4.46, "r²SCAN+rVV10": 4.38, "PBEsol": 3.7, "HSE06": 5.53, "DD-PBE0": 7.41}}, "definitions": "An energy of solution is that of moving one atom from its own crystal (Mn started in its antiferromagnetic tetragonal (γ) form, which in r²SCAN and r²SCAN+rVV10 slides to bcc, relaxed in each semilocal method on a dense mesh), or from the vacuum, to the lowest site found in a cell. Any electrons go to or from the middle of that method's gap. A real contact sets another Fermi level, and each eV higher adds the charge × 1 eV, so a negative energy needn't mean that the metal dissolves. A charge is the whole cell's, and needn't be the guest's oxidation state. Its images are corrected by Kumagai and Oba's scheme. Charges from 0 to +4 were tried. A learned potential relaxed over 100 starts in a cell, in its voids and its bonds, and at each charge r²SCAN relaxed the lowest few and some others. In cell 1 r²SCAN also started from low sites found there for Pb, Al and Zr. In cell 2 r²SCAN also started from low sites found there for Sc, Ti and Co. In cell 3 r²SCAN also started from low sites found there for Mo, Rh and Nb. In cell 4 r²SCAN also started from low sites found there for Zr, Y and W. The guest replaces no atom, so a slow reaction with the film could end lower. A charge has values only if r²SCAN leaves no loose electron, hole or spin in the film in at least half of the cells, though the film's own bonds may take up or give a pair of electrons. A level under 0 or over the gap lies in a band. Two of the film's atoms count as bonded up to 0.33 Å over their covalent radii's sum, unless both are Si, Ge, B or P and they share two or more N, O or C neighbours. A bond is listed as broken or made only if their distance also changes by over 0.5 Å, and a metal's contacts with metals, Si or Ge aren't listed.", "references'_moments_μB": {"the_free_atom": 5.0, "an_atom_of_its_crystal": {"r²SCAN": 3.7, "r²SCAN+rVV10": 3.7, "PBEsol": 0.9}}, "methods_agree_on": {"the_sign_from_its_crystal": true, "the_sign_from_the_free_atom": true}, "doubts": ["Some of these results are doubtful; see the notes after them."], "notes_on_the_results": {"doubts": ["At charge 0 in cell 3, in r²SCAN, r²SCAN+rVV10, PBEsol, HSE06 and DD-PBE0, an electron lies in the film, away from the guest.", "At charge 0, the cells' sites rank quite differently in PBEsol than in r²SCAN, so the mean there is probably too high, and its levels unsure.", "At charge +1 in cell 2, in r²SCAN, r²SCAN+rVV10, PBEsol, HSE06 and DD-PBE0, an electron lies in the film, away from the guest.", "At charge +1 in cell 2, the state in DD-PBE0 has a moment of about 6 μB, but the structure was found with 4.", "At charge +1 in cell 2, the program questions the state or energy in DD-PBE0 (changed_filling).", "At charge +1 in cell 2, the program questions the state or energy in HSE06 and DD-PBE0 (gap_may_close).", "At charge +1 in cell 3, the charge may only just stay at the guest, as it didn't in the search's first look, which can have been at another site.", "At charge +1 in cell 4, in r²SCAN, r²SCAN+rVV10, PBEsol, HSE06 and DD-PBE0, an electron lies in the film, away from the guest.", "At charge +1 in cell 4, the program questions the state or energy in HSE06 and DD-PBE0 (gap_may_close).", "At charge +3, the cells' sites rank quite differently in PBEsol than in r²SCAN, so the mean there is probably too high, and its levels unsure."]}, "run_times": ["the guest's starting places, by geometry alone, 4 runs: 6 to 7 s each on 4 vCPUs (AMD EPYC 9755).", "relaxations with a learned potential, and not DFT, 40 runs (111 atoms): 3 to 18 s each on one shared H100.", "relaxations at each charge, in r²SCAN at the searches' cutoff, in our DFT code, 4 runs (111 atoms): 170 to 212 s each on one H100.", "relaxations at each charge, in r²SCAN at the searches' cutoff, in our DFT code, 20 runs (111 atoms): 363 to 2,824 s each on 4 vCPUs (AMD EPYC, AMD EPYC 9755, Intel Xeon).", "relaxations of the film with the guest taken out, in r²SCAN at the searches' cutoff, in our DFT code, 16 runs (110 atoms): 66 to 268 s each on 4 vCPUs (AMD EPYC, AMD EPYC 9755).", "single points in r²SCAN, with the search for lower states, in our DFT code, 16 runs (110 atoms): 35 to 149 s each on 8 vCPUs (AMD EPYC 9755, Intel Xeon).", "single points in r²SCAN, then r²SCAN+rVV10, then PBEsol, with the search for lower states, in our DFT code, 20 runs (110 to 111 atoms): 32 to 224 s each on 8 vCPUs (AMD EPYC, AMD EPYC 9755).", "single points in HSE06, then DD-PBE0, with the search for lower states, in our DFT code, 4 runs (110 atoms): 12 to 19 s each on one H200.", "single points in HSE06, then DD-PBE0, with the search for lower states, in our DFT code, 16 runs (111 atoms): 24 to 45 s each on one H100.", "the free atom in r²SCAN, in our DFT code (1 atoms): 28 s on 8 vCPUs (AMD EPYC).", "the free atom in r²SCAN+rVV10, in our DFT code (1 atoms): 37 s on 8 vCPUs (AMD EPYC).", "the free atom in PBEsol, in our DFT code (1 atoms): 21 s on 8 vCPUs (AMD EPYC).", "the free atom in HSE06, in our DFT code (1 atoms): 31 s on 8 vCPUs (AMD EPYC).", "the free atom in DD-PBE0, in our DFT code (1 atoms): 64 s on 8 vCPUs (AMD EPYC 9755).", "the guest's own crystal, relaxed in r²SCAN, in our DFT code (2 atoms): 22 s on 8 vCPUs (AMD EPYC).", "the guest's own crystal, relaxed in r²SCAN+rVV10, in our DFT code (2 atoms): 30 s on 8 vCPUs (AMD EPYC).", "the guest's own crystal, relaxed in PBEsol, in our DFT code (2 atoms): 14 s on 8 vCPUs (AMD EPYC)."]}